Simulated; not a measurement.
{"formula": "NbAu4Zn3", "space_group": "P4/mmm", "property": "relaxed structure and formation energy", "method": {"name": "r²SCAN", "program": "our DFT code", "known_error": "On alloys and other crystals with few anions or none in our tests, it missed measured formation enthalpies by 0.05 eV per atom and volumes by 1.5% on average. Its competing phases and elements may have used any of our builds. Put on one zero, their energies agreed within 0.13 meV per atom in nine of ten, but about one magnetic run in fifty ended in another state."}, "notes": ["A learned potential took the relaxation's first steps, and DFT finished it. No distortion of lower symmetry was looked for, except any that an order of spins or orbitals brings, so the crystal may be unstable against one.", "The values with spin–orbit coupling rest on a further run, with no atom moved. All the others leave it out. In our tests on six compounds, our DFT code and VASP differed by 0.01 eV per atom on average in the coupling's effect on the formation energy.", "The hull is built from a list of measured and predicted phases of these elements, in the same method. Most of those were relaxed by a learned potential and then loosely by DFT, which in a few left the potential's cell as it was.", "In our tests the cohesive energies of 22 transition metals missed by 0.4 eV per atom on average, and a compound carries its elements' errors in proportion.", "The states at the Fermi level are averaged over about 0.1 eV.", "A label such as Au1 counts that element's sites, in the structure's order.", "The formation energy is relative to bcc Nb, fcc Au and hcp Zn.", "Our list of phases has no other structure of this formula, so none was compared."], "structure": {"cell": {"a": 2.99, "c": 14.398}, "sites": [["Nb", "1a", 0, 0, 0], ["Au", "2h", 0.5, 0.5, 0.1373], ["Au", "2h", 0.5, 0.5, 0.3789], ["Zn", "1b", 0, 0, 0.5], ["Zn", "2g", 0, 0, 0.2573]], "relaxed_in": "r²SCAN", "before_relaxation": {"source": "a calculated one from the Alexandria database", "space_group": "P4/mmm", "cell": {"a": 3.074, "c": 14.094}, "sites": [["Nb", "1a", 0, 0, 0], ["Au", "2h", 0.5, 0.5, 0.1365], ["Au", "2h", 0.5, 0.5, 0.3786], ["Zn", "1b", 0, 0, 0.5], ["Zn", "2g", 0, 0, 0.2571]]}}, "values": {"formation_energy_eV_per_atom": -0.209, "energy_above_hull_meV_per_atom": 11, "cohesive_energy_eV_per_atom": 3.28, "band_gap_eV": 0.0, "states_at_fermi_level_per_eV_per_atom": 0.37, "unenhanced_sommerfeld_coefficient_mJ_per_K2_per_mol_of_atoms": 0.86, "density_g_per_cm3": 13.9, "volume_Å3_per_atom": 16.09, "magnetic_order": "none", "formation_energy_with_spin_orbit_eV_per_atom": -0.224, "band_gap_with_spin_orbit_eV": 0.0, "states_at_fermi_level_with_spin_orbit_per_eV_per_atom": 0.37, "dimensions_of_bonding": 3, "is_polar": false, "nearest_neighbours_Å": {"Au–Zn": 2.73, "Nb–Au": 2.89}, "neighbours": {"Nb": "8 Au at 2.89 Å and 4 Nb at 2.99 Å [cuboctahedron]", "Au1": "4 Zn at 2.73 Å, 4 Nb at 2.89 Å and 4 Au at 2.99 Å [cuboctahedron]", "Au2": "8 Zn at 2.74 Å and 4 Au at 2.99 Å [cuboctahedron]", "Zn1": "8 Au at 2.74 Å and 4 Zn at 2.99 Å [cuboctahedron]", "Zn2": "8 Au (4 at 2.73 and 4 at 2.74 Å) and 4 Zn at 2.99 Å [cuboctahedron]"}, "shortest_distances_of_other_pairs_Å": {"Nb–Zn": 3.7}, "lowest_mixture_of_other_formulas": [{"formula": "AuZn", "space_group": "P2_13", "share_of_atoms": 0.75, "formation_energy_eV_per_atom": -0.232, "structure_is_by_analogy": true}, {"formula": "Nb3Au2", "space_group": "I4/mmm", "share_of_atoms": 0.156, "formation_energy_eV_per_atom": -0.193, "structure_is_from": "the Materials Project"}, {"formula": "NbAu2", "space_group": "P6/mmm", "share_of_atoms": 0.094, "formation_energy_eV_per_atom": -0.168, "structure_is_from": "the Materials Project"}], "energy_above_that_mixture_meV_per_atom": 11}, "notes_on_the_results": {"notes": ["The AuZn in the mixture lies 10 meV per atom below a measured form, which is in space group Pm-3m (COD 1510322).", "No lower state came from starting with parallel or opposed spins."]}, "run_times": {"relaxation_and_ground_state": ["The learned potential PET-MAD, first guess at the structure, which DFT may not use (8 atoms): 12 s on 4 vCPUs (AMD EPYC).", "Our DFT code, r²SCAN single point, 9 runs: from 9 s (8 atoms, 64 k-points, spin-polarised) to 27 s (16 atoms, 144 k-points, spin-polarised, light settings) on 4 vCPUs (AMD EPYC), summing to 2.5 min.", "Our DFT code, r²SCAN single point (16 atoms, 144 k-points, spin-polarised, light settings): 13 s on 16 vCPUs (AMD EPYC).", "Our DFT code, r²SCAN relaxation (8 atoms, 288 k-points, 7 steps): 22 s on 4 vCPUs (AMD EPYC).", "Our DFT code, r²SCAN relaxation (8 atoms, 676 k-points, 6 steps): 12 s on 16 vCPUs (AMD EPYC).", "Our DFT code, r²SCAN single point with band energies (8 atoms, 324 k-points, bands at 175 k-points): 23 s on 4 vCPUs (AMD EPYC).", "Our DFT code, r²SCAN single point with density of states (8 atoms, 162 k-points, 1,296-point k-mesh for the density of states): 20 s on 4 vCPUs (AMD EPYC).", "Our DFT code, r²SCAN+SOC single point with density of states (8 atoms, 162 k-points, 1,296-point k-mesh for the density of states): 20 s on 16 vCPUs (AMD EPYC).", "Together these used 27 vCPU-minutes."]}}